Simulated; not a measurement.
{"formula": "V", "space_group": "Im-3m", "property": "the elastic constants, and the bulk, shear and Young's moduli", "method": {"name": "small strains, starting from the crystal as relaxed in r²SCAN+D4", "program": "our DFT code", "run_in": "r²SCAN+D4", "as_run": ["Our DFT code strained the relaxed crystal, in r²SCAN+D4."], "in_general": "The cell is strained slightly along each independent direction, its atoms are relaxed, and the elastic constants are read from the stresses, in the ground state's own method and magnetic order. The moduli are Hill's means for a dense polycrystal at 0 K. They say how a perfect crystal gives at first, and nothing of when it yields or breaks. Our DFT code, VASP or ABINIT gives the forces and stresses, and our own scripts fit the constants to them. Outside our DFT code they also relax the atoms, and they correct VASP's stress for its cutoff."}, "notes": ["Our DFT code strained the relaxed crystal, in r²SCAN+D4."], "caution": "Some of these results are doubtful; see the notes after them.", "values": {"bulk_modulus_in_GPa": 197, "shear_modulus_in_GPa": 30, "Young's_modulus_in_GPa": 85}, "structure": {"cell": {"a": 2.976}, "sites": [["V", "2a", 0, 0, 0]], "relaxed_in": "r²SCAN+D4", "starting_structure": "a measured one from the Crystallography Open Database"}, "notes_on_the_results": {"notes": ["Elastic constants in GPa (atoms relaxed under strains of about 2%): C₁₁ = 284, C₁₂ = 153, C₄₄ = 16.3.", "A polycrystal, by Hill's mean: bulk modulus 197 GPa, shear modulus 29.6 GPa, Young's modulus 84.5 GPa, Poisson's ratio 0.43. The crystal is so anisotropic that the mean is only a rough guide, since Reuss's and Voigt's bounds put the shear modulus between 23.3 and 35.8 GPa.", "A scan of these strained cells with the program dftd4 found no sharp step in D4."]}, "run_times": {"this_calculation": ["Our DFT code, r²SCAN+D4 relaxation in a fixed cell for the elastic constants, 2 runs (1 atom, 32×32×32 k-mesh, 1 step): 6 s each on 16 vCPUs (AMD EPYC).", "Our DFT code, r²SCAN+D4 relaxation in a fixed cell for the elastic constants (1 atom, 32×32×32 k-mesh, 1 step): 4 s on 4 vCPUs (AMD EPYC).", "dftd4, D4 dispersion coefficients under strain (1 atom): 1 s on 4 vCPUs (AMD EPYC).", "Together these used 3.5 vCPU-minutes."]}}